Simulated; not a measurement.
{"formula": "C20H22O4", "space_group": "C2", "property": "band gap", "method": {"name": "HSE06, without phonons or spin–orbit coupling, but for the values that name the coupling", "program": "dft", "known_error": ""}, "notes": ["HSE06's band edges were sought on its k-mesh, at points where the ground state's bands lie at or near their edges, and where its own levels pointed to a narrower gap. So a place that symmetry doesn't fix is usually taken from those bands, and is only rough.", "Coordinates of k are in the reciprocal axes of the conventional cell."], "values": {"band_gap_eV": 2.87, "gap_type": "indirect, but nearly direct", "valence_top_at": "zone-boundary point k = (0.5, 0.5, 0)", "conduction_bottom_at": "near k = (0, 0.67, 0.5)", "least_direct_gap_eV": 2.89, "least_direct_gap_at": "near k = (0, 0.6, 0.5)", "band_gap_with_spin_orbit_eV": 2.87}, "structure": {"cell": {"a": 10.099, "b": 6.339, "c": 12.693, "beta": 92.92}, "sites": [["C", "4c", 0.0508, 0, 0.0431], ["C", "4c", 0.0505, 0.6147, 0.683], ["C", "4c", 0.0749, 0.1704, 0.1041], ["C", "4c", 0.1178, 0.2405, 0.655], ["C", "4c", 0.1384, 0.8125, 0.0601], ["C", "4c", 0.1694, 0.4638, 0.6768], ["C", "4c", 0.1778, 0.1725, 0.1904], ["C", "4c", 0.2252, 0.8056, 0.1562], ["C", "4c", 0.2448, 0.9712, 0.2216], ["C", "4c", 0.2538, 0.5292, 0.5845], ["H", "4c", 0.0121, 0.599, 0.3896], ["H", "4c", -0.0101, 0.5737, 0.7487], ["H", "4c", 0.0198, 0.3166, 0.0925], ["H", "4c", 0.0585, 0.2396, 0.5806], ["H", "4c", 0.0545, 0.1855, 0.7165], ["H", "4c", 0.0825, 0.778, 0.691], ["H", "4c", 0.1607, 0.9249, 0.4217], ["H", "4c", 0.1985, 0.1275, 0.649], ["H", "4c", 0.1933, 0.5173, 0.511], ["H", "4c", 0.2113, 0.1911, 0.407], ["H", "4c", 0.2269, 0.1548, 0.8297], ["O", "4c", 0.1405, 0.6709, 0.9945], ["O", "4c", 0.203, 0.3394, 0.2358]], "relaxed_in": "r²SCAN+rVV10", "starting_structure": "a measured one from the Crystallography Open Database"}, "ground_state": {"method": "r²SCAN+rVV10", "program": "dft", "energy_above_hull_meV_per_atom": 205, "band_gap_eV": 1.62, "magnetic_order": "none"}, "notes_on_the_results": {"notes": ["Spin–orbit coupling doesn't change the gap in r²SCAN on this structure, and so is taken not to change HSE06's.", "The remaining notes are on the crystal's structure and ground state.", "Its volume ends 7% smaller than in the measured structure from which it began. The calculation leaves out thermal and zero-point expansion."]}, "run_times": {"this_property": ["HSE06 single point with band energies (46 atoms, 30 k-points, bands at 6 k-points): 91 s on 16 vCPUs (Intel Xeon).", "r²SCAN single point (46 atoms, 24 k-points): 31 s on 4 vCPUs (Intel Xeon).", "r²SCAN single point (46 atoms, 96 k-points): 13 s on 16 vCPUs (AMD EPYC).", "r²SCAN single point with band energies, 3 runs (46 atoms, 24 k-points): from 6 s (bands at 17 k-points) to 22 s (bands at 35 k-points) on 16 vCPUs, summing to 49 s.", "r²SCAN+SOC single point with band energies (46 atoms, 24 k-points, with a search for the band edges over many further k-points): 1.9 min on 16 vCPUs (Intel Xeon).", "Together these used 73 vCPU-minutes.", "Of these, the runs added for a study of the band edges with spin–orbit coupling (methods run: r²SCAN, r²SCAN+SOC) used 49 vCPU-minutes.", "A calculation may also rest on runs that weren't added for it."]}}